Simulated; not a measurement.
{"series": "Loss of OAc from In(OAc)Z2 as a radical, in the gas", "what_changes": "the ligand Z, which stays", "about": "These values are gathered from the members' own records, and the series may have further members that aren't given here. A pair of members is compared in the methods that have both. The methods disagree on it if two put it in opposite orders, each by more than any stated margin, and it's otherwise too close to tell if one is within that margin. Signs are counted likewise. A percentage is null where the mean size is within the margin. Agreement between methods doesn't show that they're right.", "quantities": [{"quantity": "the reaction's enthalpy at 298 K, in kJ/mol", "methods_and_checks": ["Single points, in Gaussian bases, on PBE0-D3(BJ) structures, with shared vibrational and spin–orbit terms. CCSD(T) is in a triple-zeta basis, with MP2's correction to quadruple zeta. A member may never have been made. The check that follows covers only the members that are marked as within it. On 36 measured main-group bond enthalpies (nearly all to H, halogens or alkyls, and none of them to Ga or In), ωB97M-V is off by a mean of 10 kJ/mol (3.1%), and passes the marks that were set beforehand."], "members": [{"member": "InMe2(OAc) (Z = Me)", "note": "The DFT code warned of OAc in CCSD(T) (other roots, reference not lowest), so that method's value is less sure.", "ωB97M-V": 454.3, "PBE0-D3(BJ)": 423.1, "r²SCAN-D4": 411.3, "ωB97M(2)": 452.8, "CCSD(T)": 452.9}, {"member": "InCl2(OAc) (Z = Cl)", "note": "The DFT code warned of OAc in CCSD(T) (other roots, reference not lowest), so that method's value is less sure.", "ωB97M-V": 402.7, "PBE0-D3(BJ)": 369.6, "r²SCAN-D4": 358.3, "ωB97M(2)": 403.5, "CCSD(T)": 401.7}, {"member": "In(OAc)3 (Z = OAc, acetato)", "note": "The DFT code warned of OAc in CCSD(T) (other roots, reference not lowest), so that method's value is less sure.", "ωB97M-V": 412.1, "PBE0-D3(BJ)": 379.6, "r²SCAN-D4": 367.8, "ωB97M(2)": 410.8, "CCSD(T)": 412.0}], "agreement": {"margin": 4.0, "all methods": {"on_each_member's_sign": {"agree": 3, "disagree": 0}, "on_each_pair's_order": {"agree": 3, "disagree": 0}}, "PBE0-D3(BJ) against ωB97M-V": {"on_each_member's_sign": {"agree": 3, "disagree": 0}, "on_each_pair's_order": {"agree": 3, "disagree": 0}, "mean_difference": -32.3, "mean_absolute_difference_as_percent_of_the_mean_size": 7.6, "mean_absolute_difference_in_changes_between_members_as_percent_of_their_mean_size": 3.7}, "r²SCAN-D4 against ωB97M-V": {"on_each_member's_sign": {"agree": 3, "disagree": 0}, "on_each_pair's_order": {"agree": 3, "disagree": 0}, "mean_difference": -43.9, "mean_absolute_difference_as_percent_of_the_mean_size": 10.4, "mean_absolute_difference_in_changes_between_members_as_percent_of_their_mean_size": 2.7}, "ωB97M(2) against ωB97M-V": {"on_each_member's_sign": {"agree": 3, "disagree": 0}, "on_each_pair's_order": {"agree": 3, "disagree": 0}, "mean_difference": -0.667, "mean_absolute_difference_as_percent_of_the_mean_size": 0.3, "mean_absolute_difference_in_changes_between_members_as_percent_of_their_mean_size": 4.5}, "CCSD(T) against ωB97M-V": {"on_each_member's_sign": {"agree": 3, "disagree": 0}, "on_each_pair's_order": {"agree": 3, "disagree": 0}, "mean_difference": -0.833, "mean_absolute_difference_as_percent_of_the_mean_size": 0.2, "mean_absolute_difference_in_changes_between_members_as_percent_of_their_mean_size": 2.5}}}]}